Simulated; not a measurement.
{"title": "Electromigration barriers: the Nb vacancy on Al3Nb(110)", "crystal": {"formula": "Al3Nb", "structure": "D022", "space group": "I4/mmm (139)", "r²SCAN conventional cell's edges in Å, and its angles": [3.834, 3.834, 8.579, 90.0, 90.0, 90.0]}, "face": "An ideal cut, bare and relaxed, with no search for a reconstruction or segregation. It has Al outermost. Of this plane's 2 ideal cuts it's the lowest in r²SCAN, at the exact composition. Those cuts are all between whole layers. A face with only part of its top layer wasn't among them, and can be lower.", "method": "Plane-wave PAW DFT, in a periodic slab of 64 atoms, 9.4 Å thick, with its lowest layers held, about 15 Å of vacuum and a dipole correction, at the perfect crystal's lattice at 0 K, with no spin–orbit coupling or zero-point energy. The learned potential PET-MAD proposed the starting structures, and gives none of the values. Structures and vibrations are r²SCAN's, without spin, with 0.25 eV of Gaussian smearing and k-points about 0.21 Å⁻¹ apart. Energies are single points on an interpolated mesh that is twice as fine, extrapolated from 0.15 eV of smearing to none, each with a search for lower electronic and magnetic states at 0.31 Å⁻¹. PBEsol and RPBE take those structures, scaled to their own volumes of the crystal. The smooth cutoff's middle is 360 eV in r²SCAN and 360 eV in the others. The vibrations of form 2 were run separately, in 2 minutes on an H100, and aren't among its listed runs.", "lab_check": "This method missed its lab check. The main method differed from 11 measured barriers of a metal's own adatom, on faces of Al, Cu, Ir, Rh and W, by 22% on average (9 too high), and gave no value for 1 more. Our limit for passing is 20%. Vacancies, formation energies and compounds' faces are unchecked.", "our_tests": "In r²SCAN, on pure metals, larger slabs moved 47 defects' easiest barriers on average by 5% of their mean size (0.29 eV at most, and 8 by over 10%), their formation energies by 10% (0.22 eV, and 22), and 39 activation energies by 4% (0.28 eV, and 7). Denser k-points moved barriers and activation energies by under 1% on average, and δD's prefactor by up to twofold. Compounds' faces weren't tested so. A search can miss a lower form or route. ", "about": "As this defect travels it carries 1 Nb atom the other way. A migration barrier is the highest saddle of the lowest route found on which the defect advances without end, over the lowest form that has the same atoms, which needn't lie on that route. How much it carries depends on its number too, so the activation energy adds its formation energy, with atoms taken from or given to the bulk. That is an effective energy at 300 °C, with the chemical potentials that the bulk's single defects set at the exact composition. δD is its number per area in equilibrium, with its vibrations' entropy, times its diffusion coefficient and an atom's volume, on a terrace with no steps or thermal expansion. Neither δD nor the activation energy is given where it forms for under 0.15 eV in this slab, since a face with so cheap a defect wouldn't stay as it was cut. Rates are from classical harmonic transition-state theory, with the forms in equilibrium with each other, and are poor for barriers under about 0.15 eV. All methods use r²SCAN's vibrations of all the free atoms, in which any mode under 0.9 THz counts as that, but for a saddle's unstable one. Diffusion is that of a walk on the listed hops. A hop with no prefactor of its own takes that of r²SCAN's limiting one, and a form with no vibrations of its own takes the entropy of r²SCAN's lowest. The walk's count of parallel paths can be threefold off. The temperatures stand for a working chip, an accelerated test and the hottest step in making its wiring, at zero pressure. The current's force isn't calculated here. Lengths are in Å, volumes in Å³, charges in e and moments in μB. Bader charges are rough, and are left out where the program found their basins unstable.", "search": {"about": "The potential tried hops of near atoms of either element into an empty site, and of two in a chain where one alone fell back. The defect had to stay within about 5 Å across, with at most three further misplaced atoms or empty sites, and no deeper than 1.6 Å. It sought no saddle over 7 eV. r²SCAN screened the likely hops by single points, and refined the lowest routes by climbing-image elastic bands.", "on the potential": {"forms": 10, "elastic bands": 55}, "in r²SCAN": {"single points": 5, "relaxations": 2, "elastic bands": 1}}, "supercell": [[10.1489, 0.0, 0.0], [4.3537, 9.1676, 0.0], [0.0, 0.0, 24.0]], "top layers of the clean face, in r²SCAN": {"Al": {}, "Nb": {}}, "forms, with energies over each method's lowest": [{"form": 1, "energy, eV": {"r²SCAN": 0.0, "PBEsol": 0.02, "RPBE": 0.0}, "in r²SCAN": {"parts": [{"part": "Nb vacancy", "site's depth under the top": 1.2, "neighbours": {"Al": "3 at 2.61, 4 at 2.87, 4 at 2.91"}, "neighbours in the perfect cell": {"Al": "2 at 2.72, 1 at 2.73, 4 at 2.82, 4 at 2.89"}}], "structure": {"elements, in order": "Al24Nb8Al24Nb7", "positions": [[0.0, 0.0, 6.5], [2.5372, 0.0, 7.8557], [1.0884, 2.2919, 7.8557], [3.6257, 2.2919, 9.2114], [1.0884, 2.2919, 10.5671], [2.5372, 0.0, 10.5671], [2.1769, 4.5838, 6.5], [4.7141, 4.5838, 7.8557], [3.2653, 6.8757, 7.8557], [5.8025, 6.8757, 9.2114], [3.2653, 6.8757, 10.5671], [4.7141, 4.5838, 10.5671], [5.0744, 0.0, 6.5], [7.6117, 0.0, 7.8557], [6.1629, 2.2919, 7.8557], [8.7001, 2.2919, 9.2114], [6.1629, 2.2919, 10.5671], [7.6117, 0.0, 10.5671], [7.2513, 4.5838, 6.5], [9.7885, 4.5838, 7.8557], [8.3397, 6.8757, 7.8557], [10.877, 6.8757, 9.2114], [8.3397, 6.8757, 10.5671], [9.7885, 4.5838, 10.5671], [3.6257, 2.2919, 6.5], [0.0, 0.0, 9.2114], [5.8025, 6.8757, 6.5], [2.1769, 4.5838, 9.2114], [8.7001, 2.2919, 6.5], [5.0744, 0.0, 9.2114], [10.877, 6.8757, 6.5], [7.2513, 4.5838, 9.2114], [0.0006, -0.0016, 12.0382], [2.5608, -0.0294, 13.268], [1.0747, 2.3219, 13.2674], [3.5942, 2.2663, 14.8254], [1.1269, 2.267, 15.9905], [2.5364, 0.036, 15.9905], [2.1778, 4.5821, 11.9068], [4.7203, 4.5715, 13.2441], [3.2817, 6.8417, 13.2683], [5.7467, 6.9639, 14.7987], [3.2327, 6.8907, 15.9912], [4.7256, 4.6322, 15.8487], [5.0752, -0.0019, 11.9069], [7.5903, 0.0257, 13.2677], [6.1562, 2.2993, 13.2442], [8.7612, 2.1961, 14.7988], [6.2194, 2.2709, 15.8488], [7.6192, -0.046, 15.9902], [7.2521, 4.5825, 11.901], [9.7847, 4.5927, 13.2444], [8.3485, 6.8642, 13.244], [10.9135, 6.8933, 14.825], [8.2907, 6.8868, 15.8486], [9.7834, 4.5248, 15.849], [3.6062, 2.2772, 11.9346], [5.8042, 6.8732, 11.9159], [2.1796, 4.5799, 14.607], [8.7002, 2.2918, 11.916], [5.0771, -0.0041, 14.6071], [10.8985, 6.8871, 11.9344], [7.2537, 4.5801, 14.5945]]}}}, {"form": 2, "energy, eV": {"r²SCAN": 0.04, "PBEsol": 0.0, "RPBE": 0.07}, "in r²SCAN": {"parts": [{"part": "Al vacancy", "site's depth under the top": 0.0}, {"part": "Al on Nb's site", "site's depth under the top": 1.2}], "the parts' distances from each other, from an antisite's lattice site": [2.82], "its vibrations' entropy over form 1's, in k": -0.6, "its share of these defects at 300 °C": 0.51}}], "hops, with energies likewise": [{"hop": 1, "from form": 1, "to form": 1, "moves": ["Nb goes 5.07 Å, from Nb's site to Nb's site", "Al swings aside and back"], "saddle, eV": {"r²SCAN": 4.46, "PBEsol": 4.52, "RPBE": 4.15}, "r²SCAN Vineyard prefactor from form 1, THz": 2300.0}], "directions": {"along [-110]": {"the hops in one period of r²SCAN's route, each in some orientation and sense": [1], "limiting hop": {"r²SCAN": 1, "PBEsol": 1, "RPBE": 1}, "migration barrier, eV": {"r²SCAN": 4.46, "PBEsol": 4.52, "RPBE": 4.15, "spread": "0.37 eV, or 8% of their mean size"}, "activation energy, with its formation, eV": {"r²SCAN": 6.84, "PBEsol": 6.73, "RPBE": 6.29, "spread": "0.56 eV, or 8% of their mean size"}, "rates": {"r²SCAN unstable mode, i THz": 2.1, "r²SCAN Vineyard prefactor from form 1, in the fixed cell, THz": 2300.0, "doubt": "This prefactor is over a hundred times our hops' median. Higher saddles tend to have larger ones, as they soften more of the vibrations. We haven't tested whether the harmonic approximation holds there, so these rates may be far off.", "prefactor in a method with another limiting hop or lowest form, from r²SCAN's vibrations of those, as used, THz": {"PBEsol": 4100.0}, "log10 of the passages over one such saddle each way, per second, over the number of defects in the lowest form": {"100 °C": {"r²SCAN": -44.8, "PBEsol": -45.4, "RPBE": -40.7, "spread": 4.7}, "300 °C": {"r²SCAN": -23.8, "PBEsol": -24.1, "RPBE": -21.1, "spread": 3.0}, "400 °C": {"r²SCAN": -18.0, "PBEsol": -18.2, "RPBE": -15.7, "spread": 2.5}}}, "log10 of the defect's own diffusion coefficient at 300 °C, in cm²/s": {"r²SCAN": -39.0, "PBEsol": -39.6, "RPBE": -36.1}, "log10 of δD, in cm³/s": {"100 °C": {"r²SCAN": -97.5, "PBEsol": -96.0, "RPBE": -89.9, "spread": 7.6}, "300 °C": {"r²SCAN": -65.2, "PBEsol": -64.2, "RPBE": -60.3, "spread": 4.9}, "400 °C": {"r²SCAN": -56.3, "PBEsol": -55.4, "RPBE": -52.1, "spread": 4.2}}, "doubts": ["Some of these results are doubtful; see the notes after them."], "limiting saddle, in r²SCAN": {"moving atoms": [{"element": "Nb", "off the straight line": 1.51, "neighbours": {"Al": "1 at 2.69, 1 at 2.74, 2 at 2.76, 1 at 2.79, 1 at 2.82"}, "Bader charge": -0.27, "moment": 1.21}, {"element": "Al", "off the straight line": 1.68, "neighbours": {"Al": "1 at 2.54, 1 at 2.73, 2 at 2.84", "Nb": "1 at 2.74"}, "Bader charge": 0.07}], "structure": {"elements, in order": "Al24Nb8Al24Nb7", "positions": [[0.0, 0.0, 6.5], [2.5372, 0.0, 7.8557], [1.0884, 2.2919, 7.8557], [3.6257, 2.2919, 9.2114], [1.0884, 2.2919, 10.5671], [2.5372, 0.0, 10.5671], [2.1769, 4.5838, 6.5], [4.7141, 4.5838, 7.8557], [3.2653, 6.8757, 7.8557], [5.8025, 6.8757, 9.2114], [3.2653, 6.8757, 10.5671], [4.7141, 4.5838, 10.5671], [5.0744, 0.0, 6.5], [7.6117, 0.0, 7.8557], [6.1629, 2.2919, 7.8557], [8.7001, 2.2919, 9.2114], [6.1629, 2.2919, 10.5671], [7.6117, 0.0, 10.5671], [7.2513, 4.5838, 6.5], [9.7885, 4.5838, 7.8557], [8.3397, 6.8757, 7.8557], [10.877, 6.8757, 9.2114], [8.3397, 6.8757, 10.5671], [9.7885, 4.5838, 10.5671], [3.6257, 2.2919, 6.5], [0.0, 0.0, 9.2114], [5.8025, 6.8757, 6.5], [2.1769, 4.5838, 9.2114], [8.7001, 2.2919, 6.5], [5.0744, 0.0, 9.2114], [10.877, 6.8757, 6.5], [7.2513, 4.5838, 9.2114], [-0.0037, 0.0075, 12.0165], [2.5299, 0.0119, 13.3115], [1.0202, 2.3041, 13.3684], [3.3606, 2.3568, 14.5563], [3.5759, 2.33, 17.0857], [2.8051, -0.0819, 16.0586], [2.1762, 4.5763, 12.0322], [4.7463, 4.543, 13.2717], [3.2936, 6.8941, 13.3223], [5.8091, 6.9473, 14.7869], [3.3295, 6.8849, 16.0852], [4.8299, 4.6609, 16.0428], [5.0803, 0.0007, 11.9007], [7.5901, 0.0272, 13.2388], [6.1728, 2.2951, 13.2498], [8.7926, 2.2623, 14.7274], [6.1411, 2.3028, 15.8802], [7.768, -0.0461, 15.9649], [7.2357, 4.5841, 11.8951], [9.7366, 4.6443, 13.2227], [8.3313, 6.9104, 13.2331], [11.049, 6.8327, 14.7506], [8.499, 6.7521, 15.8217], [9.9556, 4.4098, 15.9123], [3.6205, 2.2779, 11.8818], [5.7864, 6.8736, 11.9455], [1.0429, 1.9493, 16.109], [8.7074, 2.3106, 11.9033], [5.1518, 0.0111, 14.6075], [10.898, 6.8835, 11.9198], [7.2661, 4.5903, 14.5806]]}}, "notes_on_the_results": {"doubts": ["Hop 1's Vineyard prefactor from form 2 is 4100 THz, about a hundredfold or more from our hops' median. We haven't tested whether the harmonic approximation holds there, so the rates or diffusion that rest on it, in r²SCAN and PBEsol, may be far off."]}}, "across [-110]": {"the hops in one period of r²SCAN's route, each in some orientation and sense": [1], "limiting hop": {"r²SCAN": 1, "PBEsol": 1, "RPBE": 1}, "energies and rates": "the same as along [-110]", "log10 of the defect's own diffusion coefficient at 300 °C, in cm²/s": {"r²SCAN": -38.6, "PBEsol": -39.3, "RPBE": -35.7}, "log10 of δD, in cm³/s": {"100 °C": {"r²SCAN": -97.1, "PBEsol": -95.6, "RPBE": -89.5, "spread": 7.6}, "300 °C": {"r²SCAN": -64.8, "PBEsol": -63.8, "RPBE": -59.9, "spread": 4.9}, "400 °C": {"r²SCAN": -55.9, "PBEsol": -55.0, "RPBE": -51.7, "spread": 4.2}}, "doubts": ["Some of these results are doubtful; see the notes after them."], "notes_on_the_results": {"doubts": ["Hop 1's Vineyard prefactor from form 2 is 4100 THz, about a hundredfold or more from our hops' median. We haven't tested whether the harmonic approximation holds there, so the rates or diffusion that rest on it, in r²SCAN and PBEsol, may be far off."]}}}, "for reference, copper's vacancy on (111), calculated alike": {"migration barrier, eV": {"r²SCAN": 0.74, "PBEsol": 0.75, "RPBE": 0.63}, "activation energy, with its formation, eV": {"r²SCAN": 1.61, "PBEsol": 1.68, "RPBE": 1.35}}, "doubts": ["Some of these results are doubtful; see the notes after them."], "notes_on_the_results": {"doubts": ["Some of its structures, but not all, have moments on the slab's held underside, and their magnetism lowers them by up to 0.13 eV in r²SCAN. So that much of its energies' differences may not be the defect's own.", "The search found other magnetic states, lower by up to 0.13 eV in r²SCAN. Their energies are used, but their structures weren't relaxed again. r²SCAN tends to overstate metals' magnetism."]}, "run_times": ["r²SCAN relaxation of the crystal, and its stresses in each functional, in the DFT code (4 atoms): 45 s on 16 vCPUs (AMD EPYC).", "r²SCAN relaxation of the clean face in the DFT code (16 atoms): 22 s on 16 vCPUs (Intel Xeon).", "r²SCAN relaxation (64 atoms): 25 s on 16 vCPUs (Intel Xeon).", "r²SCAN single point, with a search for lower electronic states, in the DFT code (64 atoms): 471 s on 16 vCPUs (Intel Xeon 6975P-C).", "PBEsol single point, with a search for lower electronic states, in the DFT code (64 atoms): 87 s on 16 vCPUs (Intel Xeon).", "RPBE single point, with a search for lower electronic states, in the DFT code (64 atoms): 91 s on 16 vCPUs (Intel Xeon 6975P-C).", "r²SCAN vibrations in the DFT code (64 atoms): 172 s on 16 vCPUs (AMD EPYC).", "search for forms and paths on a learned potential, 2 runs (63 atoms): 392 to 571 s each on 16 vCPUs (AMD EPYC).", "r²SCAN single points on proposed structures in the DFT code (63 atoms): 103 s on 16 vCPUs (Intel Xeon 6975P-C).", "r²SCAN relaxation, 2 runs (63 atoms): 9 s each on one H100.", "r²SCAN climbing-image elastic band in the DFT code (63 atoms): 1,760 s on 16 vCPUs (Intel Xeon).", "r²SCAN single point, with a search for lower electronic states, in the DFT code, 3 runs (63 atoms): 25 to 31 s each on one H100.", "PBEsol single point, with a search for lower electronic states, in the DFT code, 3 runs (63 atoms): 13 to 25 s each on one H100.", "RPBE single point, with a search for lower electronic states, in the DFT code, 3 runs (63 atoms): 16 to 23 s each on one H100.", "r²SCAN vibrations in the DFT code (63 atoms): 46 s on one H100.", "r²SCAN vibrations, for some of the atoms, in the DFT code, 2 runs (63 atoms): 52 to 67 s each on one H100."]}